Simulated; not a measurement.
{"formula": "RbHg2Cl5", "space_group": "P2_1/m", "property": "Bader charges", "method": {"name": "r²SCAN+rVV10, with Bader's analysis of the density", "program": "our DFT code", "known_error": "In our tests on over 100 crystals, our DFT code's and VASP's mean charges of an element differed by 0.01 e in the median, and by about 0.3 e at most, in perchlorates, where our DFT code's match a calculation with all the electrons."}, "notes": ["Sites are numbered by element in the order of the structure's list, and are given only where an element's atoms differ by 0.05 e or more.", "A Bader charge is not an oxidation state: in a salt it's usually smaller, and in an alloy it also counts how the atoms share the space.", "Our own script averages the atoms' charges, and gives any maximum of the density on a bond between two like atoms of a non-metal or metalloid to those atoms.", "The values leave out spin–orbit coupling.", "The remaining notes are on the crystal's structure and ground state.", "The gap of a halide in r²SCAN+rVV10 is typically 25 to 35% too narrow, by our tests."], "structure": {"cell": {"a": 7.986, "b": 5.793, "c": 10.194, "beta": 104.74}, "sites": [["Rb", "2e", 0.0506, 0.25, 0.2517], ["Hg", "2e", 0.5413, 0.25, 0.8767], ["Hg", "2e", 0.6477, 0.25, 0.4327], ["Cl", "2e", 0.2482, 0.25, 0.8687], ["Cl", "2e", 0.3987, 0.25, 0.561], ["Cl", "2e", 0.4644, 0.25, 0.203], ["Cl", "2e", 0.8405, 0.25, 0.9117], ["Cl", "2e", 0.9312, 0.25, 0.5753]], "relaxed_in": "r²SCAN+rVV10", "starting_structure": "a calculated one from the Open Quantum Materials Database"}, "values": {"mean_charges_e": {"Rb": 0.89, "Hg": 0.87, "Cl": -0.53}, "charges_of_unlike_sites_e": {"Cl1": -0.48, "Cl2": -0.6, "Cl3": -0.54, "Cl4": -0.5, "Cl5": -0.52}, "mean_basin_volumes_Å3": {"Rb": 29.4, "Hg": 23.2, "Cl": 30.4}}, "ground_state": {"method": "r²SCAN+rVV10", "program": "our DFT code", "energy_above_hull_meV_per_atom": 20, "magnetic_order": "none"}, "run_times": {"this_property": ["Our DFT code, r²SCAN+rVV10 single point with Bader charges (16 atoms, 96 k-points): 15 s on 16 vCPUs (Intel Xeon)."]}}